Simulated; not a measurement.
{"formula": "CdZnO2", "space_group": "Pna2_1", "property": "point defect", "of": {"defect": "F on O's site", "site": ["O", "4a", 0.0614, 0.6076, 0.3634]}, "method": {"name": "r²SCAN supercell at one k-point, searched from several starting structures in PBEsol, relaxed in VASP, given its energies by single points in our DFT code, corrected for its size, and set against HSE06's band edges", "program": "VASP 6.6.1 for the supercells' structures, with our DFT code for their energies, our DFT code for the band edges and the permittivity, and pydefect 0.10.1 for the correction", "known_error": "Twenty donors' levels were 0.15 eV from measured ones on average, but the seven deeper than 0.1 eV were 0.4 off and the worst 1.4; formation energies were 0.5 eV off for Schottky and Frenkel pairs, nearly all in halides, and a like calculation of neutral oxygen vacancies was 0.8 eV off. All those tests but the oxygen vacancies' had VASP's energies for the supercells, and not our DFT code's. The cells weren't relaxed again in our DFT code, which would usually change the energies only slightly."}, "notes": ["F₂ and O₂ are taken as no richer than at 1000 K and 1 bar, and all else is at 0 K.", "Only the nearest neighbours are listed, so longer bonds may be left out.", "The remaining notes are on the crystal's structure and ground state.", "The gap of an oxide of Zn, Cd, In or tetravalent Sn in r²SCAN is often half the real one."], "caution": "Some of these results are doubtful; see the notes after them.", "structure": {"cell": {"a": 5.896, "b": 6.891, "c": 5.452}, "sites": [["Cd", "4a", 0.0898, 0.1229, 0], ["Zn", "4a", 0.0765, 0.6266, 0.0028], ["O", "4a", 0.0614, 0.6076, 0.3634], ["O", "4a", 0.1004, 0.1423, 0.4069]], "relaxed_in": "r²SCAN", "starting_structure": "a calculated one from the Alexandria database"}, "values": {"host_band_gap_eV": 1.6, "stable_charges": [1, 0], "further_charges_may_be_stable": true, "transition_levels": [{"charges": "+1/0", "above_valence_band_eV": 1.58, "below_conduction_band_eV": 0.02, "kind": "shallow donor"}], "formation_energy_with_fermi_level_at_valence_band_top_eV": {"+1": -1.71, "0": -0.13}, "formation_energy_with_fermi_level_in_mid_gap_eV": -0.91, "growth_for_these_energies": {"favours_the_defect": "most", "chemical_potentials_from_elements_at_0_K_eV": {"F": -3.75, "O": -2.51}, "in_equilibrium_with": ["the phases into which the crystal would decompose, in its place", "elemental Cd", "solid CdO from the Materials Project", "solid Cd₄OF₆ from the Materials Project"]}}, "ground_state": {"method": "r²SCAN", "program": "our DFT code", "energy_above_hull_meV_per_atom": 41, "magnetic_order": "none"}, "notes_on_the_results": {"notes": ["Its formation energy is below zero at every Fermi level, so either the crystal takes up this defect in bulk, or a competing phase that would limit it isn't listed.", "Charges from +1 to −1 were calculated, in a supercell of 64 atoms whose images lie 10.6 Å apart. There, at one mean-value k-point, away from Γ, VASP relaxed eleven defect structures with PBEsol, and then, with r²SCAN, the best at each charge that the defect held. A relaxation stops, often at its first step in the second functional, once it is predicted to gain under 4 meV more in the first or 8 meV in the second, and that gain is counted. One that runs out of steps may have up to 50 meV left. The size correction (after Kumagai and Oba) uses a static permittivity of 10.1 to 11.1 by axis, from our DFT code's perturbation theory with r²SCAN. That functional gives this crystal a direct gap of only 0.48 eV, so the permittivity is a rough one, from a coarse k-mesh that avoids the points of high symmetry. Of two sites it is on the one that is lowest at a charge of +1, by 0.03 eV in PBEsol. Its other charges were started only there, and on another site its levels may differ.", "Aligned by the mean electrostatic potential, HSE06's valence-band top lies 0.81 eV below r²SCAN's, and its conduction-band bottom 0.32 eV above r²SCAN's, whose gap is 0.47 eV with the supercell's settings. Unless it is said below, a deep level stays put while those edges move, so its depth changes by that edge's shift.", "The formation energies and levels are from single points in our DFT code with r²SCAN, at the same k-point, on the structures that VASP relaxed: the perfect cell's and the defect's at a charge of +1. The elements' energies are our DFT code's too, as the chemical potentials are. The structures, the spins, the orbitals that decide which states count and the band masses are VASP's. So are r²SCAN's own gap and band edges above.", "The level (+1/0) is shallow: no deeper state of its electron was found by a search that began in PBEsol, and a hydrogen-like model with a calculated band mass of 0.13 free-electron masses binds it by roughly 0.017 eV.", "At a charge of +1, it has 2 Zn at 2.16 Å and 2 Cd at 2.36 Å, where O had 2 Zn at 1.97 Å and 2 Cd at 2.19 Å.", "These energies put the crystal 41 meV per atom above its competing phases of other formulas, so it is taken as level with them, which narrows the chemical potentials' range or fixes them.", "At a charge of −1 the extra electrons spread widely from each of the search's usual starting structures that settled in PBEsol, whose conduction band lies too low. So four distorted starting structures were relaxed again at a k-point where that band lies 0.91 eV higher. None gave a settled structure with those electrons localised in the gap. A DX centre isn't ruled out.", "The remaining notes are on the crystal's structure and ground state.", "Learned potentials relaxed some other structures of this formula and put them higher, and DFT didn't calculate them, so one may still be lower."]}, "run_times": {"this_property": ["Our DFT code, r²SCAN single point (16 atoms, 48 k-points): 11 s on 4 vCPUs (AMD EPYC).", "Our DFT code, HSE06 single point (16 atoms, 90 k-points): 1.8 min on 16 vCPUs (AMD EPYC).", "Our DFT code, r²SCAN single point with band energies (16 atoms, 108 k-points, bands at 4 k-points): 20 s on 4 vCPUs (AMD EPYC).", "Our DFT code, r²SCAN DFPT permittivity and Born charges with their ground state (16 atoms, 32 k-points): 2.6 min on 16 vCPUs (AMD EPYC).", "Our DFT code, r²SCAN DFPT Γ-point phonons with their ground state (16 atoms, 32 k-points): 14 min on 16 vCPUs (AMD EPYC).", "pydefect, finite-size charge corrections, 10 runs: 2 s each on 4 vCPUs, summing to 20 s.", "Our DFT code, r²SCAN single point, 2 runs (64 atoms, 1 k-point): 25 s and 30 s (charged cell) on 4 vCPUs (Intel Xeon).", "Its runs, timed or not, include those on the perfect crystal, and any on an element, but not those behind its hull of competing phases."]}}